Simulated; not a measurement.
{"formula": "AgAl3(BO3)4", "space_group": "R32", "property": "magnetic ground state among collinear orders", "method": {"name": "r²SCAN", "program": "dft", "known_error": "On oxides and halides that come out as metals without a U in our tests, it told rightly whether a magnet has a net moment or is an antiferromagnet in 25 of 44, and gave moments to 32 of 38 that have no magnetic order. Its competing phases and elements may have used one too. Put on one zero, their energies agreed within 0.13 meV per atom in nine of ten, but about one magnetic run in fifty ended in another state."}, "notes": ["The moments are spins alone, and a site's is that within a sphere whose radius is about 0.4 of its atom's shortest bond.", "A label such as O3 counts that element's sites, in the structure's order.", "Without a U, r²SCAN can turn an insulating oxide or halide with moments into a metal.", "r²SCAN can give a metal moments that are too large, or that the real one lacks, and can choose the wrong order."], "caution": "Some of these results are doubtful; see the notes after them.", "values": {"magnetic_order": "ferromagnetic", "kind_of_order_is_decided_in_this_method": true, "net_moment_μB_per_formula_unit": 2.0, "magnetisation_T": 0.13, "site_moments_μB": {"Ag": 0.55, "O3": 0.15}, "spin_polarisation_at_fermi_level_percent": -98, "whole_band_gap_of_the_insulating_spin_eV": 5.83, "list_of_orders": [{"order": "parallel spins", "energy_meV_per_magnetic_atom": 0}, {"order": "spins opposed in 1/3 of the Ag–Ag pairs at 5.87 Å", "energy_meV_per_magnetic_atom": 7.1}, {"order": "spins opposed in 2/3 of the Ag–Ag pairs at 5.87 Å", "energy_meV_per_magnetic_atom": 12.4}, {"order": "spins opposed in half of the Ag–Ag pairs at 5.87 Å", "energy_meV_per_magnetic_atom": 12.9}, {"order": "spins opposed in all of the Ag–Ag pairs at 5.87 Å", "energy_meV_per_magnetic_atom": 20}]}, "structure": {"cell": {"a": 9.288, "c": 7.173}, "sites": [["Ag", "3a", 0, 0, 0], ["Al", "9d", 0.5588, 0, 0], ["B", "3b", 0, 0, 0.5], ["B", "9e", 0.445, 0, 0.5], ["O", "9e", 0.5918, 0, 0.5], ["O", "9e", 0.8517, 0, 0.5], ["O", "18f", 0.0352, 0.2222, 0.1865]], "relaxed_in": "r²SCAN", "starting_structure": "a calculated one from the Alexandria database"}, "ground_state": {"method": "r²SCAN", "program": "dft", "energy_above_hull_meV_per_atom": 59}, "notes_on_the_results": {"notes": ["By their coarse meshes of k-points, the list's energies can be several meV off.", "The polarisation is averaged over about 0.1 eV, and is negative since it favours the minority spin.", "This is the lowest state found from eight collinear starts. The list's distances and energies, per Ag, are from rougher runs with fewer k-points, on the structure relaxed from parallel spins. The list leaves out the state without moments, which lies at +112.", "It is a half-metal, with its gap in the majority spin."]}}